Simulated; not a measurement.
{"formula": "Ca10(PO4)6Se", "space_group": "P-3", "property": "Seebeck coefficient against doping and temperature", "of": {"carriers": "electrons"}, "method": {"name": "Boltzmann equation at a constant relaxation time, on r²SCAN's bands with spin–orbit coupling", "program": "The DFT code and BoltzTraP2 26.3.1", "known_error": "In our only tests with gaps over 1 eV in r²SCAN, on three oxides and TiCoSb, whose gaps reach 2.2 eV, it fell short of all 14 measured coefficients, typically by a third. Our checks add no k-points between the lines that a note describes, so a value can occasionally be off by several times what they show, above all where many bands cross near an edge, as in a supercell."}, "notes": ["Each mass is that of one parabolic band with as many electrons and the same conductivity or Seebeck coefficient.", "While one sign of carrier conducts, the coefficient depends on how the relaxation time changes with energy, and not on its length. The second set of values has scattering in proportion to the density of states, which in doped crystals missed measurements by more, nearly always falling short, and sometimes had the wrong sign.", "The highest power factor is sought among the dopings of 10¹⁷ to 10²¹ per cm³ that give the coefficient the carriers' own sign, and leave the Fermi level within 0.5 eV of the gap.", "Doping only moves the Fermi level in the static crystal's bands, which is crude at 10²¹ per cm³. Phonon drag and polarons are left out, and whether the crystal can be so doped or so heated isn't calculated.", "The remaining notes are on the crystal's structure and ground state.", "The gap in r²SCAN is typically 20 to 30% too narrow, by our tests."], "caution": "Some of these results are doubtful; see the notes after them.", "structure": {"cell": {"a": 9.497, "c": 6.827}, "sites": [["Ca", "2d", "1/3", "2/3", 0.0124], ["Ca", "2d", "1/3", "2/3", 0.5204], ["Ca", "6g", 0.0128, 0.2626, 0.7496], ["P", "6g", 0.029, 0.4002, 0.2511], ["O", "6g", 0.0704, 0.3069, 0.4043], ["O", "6g", 0.0993, 0.3902, 0.0525], ["O", "6g", 0.1159, 0.5838, 0.302], ["O", "6g", 0.1569, 0.6734, 0.7551], ["Se", "1a", 0, 0, 0]], "relaxed_in": "r²SCAN", "starting_structure": "a measured one from the Crystallography Open Database"}, "values": {"net_doping_per_cm3": [1e+18, 1e+19, 1e+20, 1e+21], "seebeck_coefficient_microvolt_per_K": {"300 K": [-485, -290, -124, -32], "600 K": [-590, -393, -207, -56], "900 K": [-643, -446, -252, -75]}, "seebeck_coefficient_with_scattering_by_density_of_states_microvolt_per_K": {"300 K": [-425, -231, -67, -60], "600 K": [-523, -326, -146, -81], "900 K": [-596, -399, -214, -100]}, "seebeck_coefficient_by_axis_microvolt_per_K": {"a": {"300 K": [-471, -276, -101, 42], "600 K": [-545, -347, -153, 39], "900 K": [-580, -381, -183, 27]}, "c": {"300 K": [-496, -302, -140, -40], "600 K": [-614, -417, -232, -66], "900 K": [-667, -469, -275, -85]}}, "conductivity_over_relaxation_time_1e18_per_ohm_m_s": {"300 K": [0.031, 0.3, 2.7, 17], "600 K": [0.025, 0.25, 2.3, 17], "900 K": [0.022, 0.22, 2.1, 16]}, "conductivity_over_relaxation_time_by_axis_1e18_per_ohm_m_s": {"a": {"300 K": [0.02, 0.2, 1.6, 2.5], "600 K": [0.013, 0.13, 1.1, 2.4], "900 K": [0.0088, 0.087, 0.76, 2.1]}, "c": {"300 K": [0.051, 0.51, 5.0, 46], "600 K": [0.049, 0.49, 4.8, 45], "900 K": [0.047, 0.47, 4.7, 44]}}, "fermi_level_above_the_conduction_band_bottom_eV": {"300 K": [-0.08, -0.02, 0.07, 0.26], "600 K": [-0.23, -0.1, 0.03, 0.26], "900 K": [-0.4, -0.22, -0.03, 0.26]}, "conductivity_mass_in_electron_masses": {"300 K": [0.92, 0.93, 1.0, 1.7], "600 K": [1.1, 1.1, 1.2, 1.7], "900 K": [1.3, 1.3, 1.4, 1.8]}, "seebeck_mass_in_electron_masses": {"300 K": [0.94, 0.94, 1.0, 1.1], "600 K": [1.1, 1.1, 1.1, 0.95], "900 K": [1.1, 1.1, 1.1, 0.87]}, "highest_power_factor_over_relaxation_time_1e10_W_per_m_K2_s": {"300 K": 4.3, "600 K": 11, "900 K": 16}, "doping_at_that_power_factor_per_cm3": {"300 K": 1e+20, "600 K": 2e+20, "900 K": 3e+20}, "seebeck_coefficient_at_that_power_factor_microvolt_per_K": {"300 K": -116, "600 K": -148, "900 K": -168}, "gap_of_these_bands_eV": 4.1}, "ground_state": {"method": "r²SCAN", "program": "dft", "energy_above_hull_meV_per_atom": 0, "magnetic_order": "none"}, "notes_on_the_results": {"notes": ["The bands have a gap of 4.10 eV, against a gap of 4.19 eV without spin–orbit coupling.", "Within 0.3 eV of their bottom, the conduction bands have minima at Γ (one valley).", "The sums count the calculated bands' states within 1.2 eV of the band edges, with BoltzTraP2's limit on the Fermi function's argument (fd._FD_XMAX) set to 60. For the second set, our script finds the mean squared velocity at each energy in bins of 0.005 meV, on up to eight randomly shifted k-meshes.", "BoltzTraP2 interpolated the bands from 324 k-points that symmetry leaves distinct, and misses further points near the edges by about 1 meV. The crystal's lattice planes lie up to 8.2 Å apart, so each k-point near a band edge was put on a line of 16 across the zone, at right angles to those planes. As a check, the sums were repeated with lines of half as many, with other random shifts. That changes the given tables of Seebeck coefficients and conductivities by 1% or less, with a coefficient's size taken as at least 86 μV/K and at most 500.", "The values without an axis are for grains of all orientations side by side. It can conduct under 5% as well in the plane of a and b as it does at best, so the coefficient there is of little use."]}, "run_times": {"this_property": ["r²SCAN+SOC single point with band energies, 2 runs (41 atoms, 24 k-points): 50 s (bands at 20 k-points) and 1.8 min (bands at 67 k-points) on 16 vCPUs (AMD EPYC).", "r²SCAN+SOC single point with band energies, 2 runs (41 atoms, 24 k-points): 7.1 min (bands at 138 k-points) and 10 min (bands at 137 k-points) on 16 vCPUs (Intel Xeon).", "BoltzTraP2, band interpolation and Boltzmann transport, 2 runs (41 atoms, 4 bands): 10 s (324 irreducible k-points) and 12 s (108 irreducible k-points) on 4 vCPUs (AMD EPYC).", "BoltzTraP2, band interpolation and search for valleys (41 atoms, 4 bands, 55 irreducible k-points): 2 s on 4 vCPUs (AMD EPYC).", "Together these used 5.4 vCPU-hours."]}}